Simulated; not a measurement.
{"formula": "Sc5Sb4Se", "space_group": "Immm", "property": "orbital make-up of the electronic states", "method": {"name": "r²SCAN, with Löwdin's projections of the states", "program": "our DFT code", "known_error": "In our tests on 61 crystals, our DFT code and VASP agreed within 0.05 eV on a centre and 1 point on a share nine times in ten, but another choice of orbitals often changes a share by 10 to 60% of itself, and typically moves a centre by 0.1 eV, or by 0.3 for an early metal's d and 0.7 for a metal's p."}, "notes": ["Our DFT code projects the states on free atoms' orbitals, made orthogonal by Löwdin's method, and our own script averages over energy, so counts and shares are approximate.", "A shell's centre is the mean energy of the middle 80% of its filled states, over all its element's atoms, and its marks are the means around their 10% and 90% points. Its count includes its share of the bonds, so a formally empty shell has one too.", "Energies are from the Fermi level, and states are counted down to −17 eV. A shell may have gaps between its marks, so its centre is a mean and needn't be a level. Weight in a distant band can pull a mark far out, and the centre too.", "Densities of states are of both spins, and are converged to about 5%, except beside narrow peaks and in dips. Those at the Fermi level are averaged over about 0.1 eV, so beside a steep edge they take in its tail.", "The rest of the states lies in shells that aren't named, such as most elements' outer s, or in no orbital, as between the atoms. Most metals' empty p shells aren't projected on, so their neighbours' counts and shares take in part of that weight.", "The d shell of Sc is wide enough to take in part of the neighbours' states, so its weight in the filled states and at the Fermi level can be too high.", "These states are calculated without spin–orbit coupling, which would split Sb 5p and Se 4p."], "values": {"filled_shells": {"Sc 3d": {"electrons_per_atom": 1.8, "centre_eV": -2.68, "lower_mark_eV": -6.8, "upper_mark_eV": -0.8}, "Sb 5s": {"electrons_per_atom": 1.6, "centre_eV": -9.76, "lower_mark_eV": -10.5, "upper_mark_eV": -8.4}, "Sb 5p": {"electrons_per_atom": 4.0, "centre_eV": -2.87, "lower_mark_eV": -4.6, "upper_mark_eV": -1.6}, "Se 4p": {"electrons_per_atom": 4.8, "centre_eV": -4.67, "lower_mark_eV": -5.5, "upper_mark_eV": -3.1}}, "states_at_the_fermi_level_per_eV_per_atom": 0.26, "mean_states_per_eV_per_atom_in_ranges_from_the_fermi_level": {"−1.5 to 0 eV": 0.19, "−0.3 to 0 eV": 0.21, "0 to 0.3 eV": 0.33, "0 to 1.5 eV": 0.97}, "shares_at_the_fermi_level_percent": {"Sc 3d": 81, "Sb 5p": 11, "Se 4p": 1, "the rest": 6}, "states_at_the_fermi_level_per_eV_per_atom_of_its_element": {"Sc 3d": 0.43, "Sb 5s": 0.002, "Sb 5p": 0.075, "Se 4p": 0.033}}, "structure": {"cell": {"a": 4.092, "b": 5.813, "c": 20.551}, "sites": [["Sc", "2a", 0, 0, 0], ["Sc", "4i", 0, 0, 0.201], ["Sc", "4i", 0, 0, 0.4043], ["Sb", "4j", 0.5, 0, 0.0994], ["Sb", "4j", 0.5, 0, 0.303], ["Se", "2d", 0.5, 0, 0.5]], "relaxed_in": "r²SCAN", "starting_structure": "a calculated one from the Alexandria database"}, "ground_state": {"method": "r²SCAN", "program": "our DFT code", "energy_above_hull_meV_per_atom": 10, "magnetic_order": "none"}, "notes_on_the_results": {"notes": ["Within 1.5 eV of the Fermi level the density of states, per eV and atom and averaged over about 0.1 eV, is highest (2.31) at the upper end of that range. Within 1.5 eV of the Fermi level it is lowest (0.12) at −0.65 eV."]}, "run_times": {"this_property": ["Our DFT code, r²SCAN single point with density of states (10 atoms, 9×9×9 k-mesh, 16×16×16 k-mesh for the density of states): 79 s on 16 vCPUs (AMD EPYC)."]}}